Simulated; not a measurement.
{"formula": "Fe5Co", "space_group": "P-3m1", "property": "magnetocrystalline anisotropy and orbital moments", "method": {"name": "r²SCAN with spin–orbit coupling, in the projected form, by second variation, summed by tetrahedra", "program": "dft", "known_error": "On 20 ferromagnetic metals in our tests, given their measured structures and orders, it had the measured easy direction for 16 and the anisotropy constant within a factor of two for 10, but another order can reverse its sign. r²SCAN has no unique form for spins that can tilt. On 60 random magnets with small cells, in the DFT code but with smearing, older PAW data and coarser k-meshes, the spin–orbit part in its multicollinear form, which we trust less, differed from the projected form's by a median of 21%, and had the other sign for 6. In the projected form, second variation came within 10% of self-consistent runs for 56 of the 58 of those that had both."}, "notes": ["The anisotropy is for 0 K, and includes the dipolar energy. We haven't tested the orbital moments against measurements.", "An element's sites are numbered as they come in the structure.", "The remaining notes are on the crystal's structure and ground state.", "r²SCAN puts the magnetic metals Cr, Fe and Co too low in energy beside many of their compounds, so one that has been made can seem unstable, most of all where that element is among its competing phases.", "r²SCAN can give a metal moments that are too large, or that the real one lacks, and can choose the wrong order."], "caution": "The crystal's structure or ground state is in some doubt; see the notes after the results.", "structure": {"cell": {"a": 4.032, "c": 4.921}, "sites": [["Fe", "1a", 0, 0, 0], ["Fe", "2d", "1/3", "2/3", 0.1607], ["Fe", "2d", "1/3", "2/3", 0.6619], ["Co", "1b", 0, 0, 0.5]], "relaxed_in": "r²SCAN", "starting_structure": "a calculated one from the Alexandria database"}, "values": {"anisotropy_constant_MJ_per_m3": -0.15, "anisotropy_energy_meV_per_magnetic_atom": -0.011, "easy_plane_at_right_angles_to": "c", "direction_is_clear_of_the_k_point_error": true, "field_that_turns_it_out_of_the_plane_T": 0.15, "spin_magnetisation_T": 2.51, "orbital_moments_μB": {"spins along c": {"Fe1": 0.047, "Fe2": 0.052, "Fe3": 0.051, "Co": 0.072}, "spins along a": {"Fe1": 0.049, "Fe2": 0.052, "Fe3": 0.05, "Co": 0.072}}}, "ground_state": {"method": "r²SCAN", "program": "dft", "energy_above_hull_meV_per_atom": 12, "magnetic_order": "ferromagnetic"}, "notes_on_the_results": {"notes": ["Spin–orbit coupling is added to the collinear state by second variation. In r²SCAN the spin moments within atomic spheres are Fe1 2.78, Fe2 2.71, Fe3 2.85, Co 1.94 μB. The magnetic atoms are taken to be those of Fe1, Fe2, Fe3 and Co.", "The spins lie in the plane at right angles to c. Along c they cost 0.0106 meV per magnetic atom more, so K = −0.147 MJ/m³, to within about 0.064 from the k-points and how they are summed.", "In meV per magnetic atom, the energy along a less that along c is made of −0.0018 from spin–orbit coupling in second variation with smearing, −0.0092 from removing the smearing and +0.0004 from the dipolar fields between the atoms (without a sample's shape). Half the change in each element's spin–orbit energy is Fe +0.0020, Co −0.0037. That splits what two elements cause together equally between them, and would add up to the first part if second order were exact. The shares leave out what removing the smearing adds, so they are at best a rough guide to which element causes the anisotropy.", "Orbital moments are means over a site's atoms, projected on orthogonalised (Löwdin) atomic orbitals, in second variation, and positive where parallel to the atom's spin.", "As a magnet it has no easy axis, and so no magnetic hardness.", "The dipolar part is summed over the spin density of the run without spin–orbit coupling. It leaves out each atom's field on itself, taking an atom to be all the points that lie nearest to it.", "In its projected form, r²SCAN sees the spin density only along the direction that is being tested, so a tilt of the spins away from that direction has no exchange field.", "The finest k-mesh has 13,122 points. The directions' energies are summed on it by tetrahedra, which have no smearing but converge more slowly with the k-mesh. The density, the spin and orbital moments and the elements' shares have a Gaussian smearing of 0.1 eV. The PAW data and the cutoff, of 561 eV, are the defaults of the DFT code.", "The remaining notes are on the crystal's structure and ground state.", "Another structure of this formula, one from Alexandria in space group Cmmm, lies 7 meV per atom below the crystal."]}, "run_times": {"this_property": ["r²SCAN single point (6 atoms, 486 k-points, spin-polarised): 27 s on 4 vCPUs (Intel Xeon).", "NumPy and SciPy, dipolar sum over the spin density: 5 s on 4 vCPUs (Intel Xeon).", "r²SCAN single point with force-theorem magnetic anisotropy, continued from the converged state, 2 runs (6 atoms, 486 k-points, spin-polarised): 4.2 min (3,888-point k-mesh for the non-self-consistent bands) and 8.3 min (13,122-point k-mesh for the non-self-consistent bands) on 4 vCPUs (Intel Xeon).", "Together these used 52 vCPU-minutes."]}}